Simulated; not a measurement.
{"material": "amorphous Nb₆₁Ti₃₉ oxide", "nominal_atomic_percent": {"Nb": 18.46, "O": 69.74, "Ti": 11.8}, "how_its_cells_were_made": "The learned potential PET-MAD-S 1.6 cooled 6 melts of about 98 atoms (starting temperature 2900 to 3900 K) at 65 to 85 K/ps, with its pressure corrected to DFT's, to 45% of their starting temperature, and then to 300 K in a few ps. VASP, in r²SCAN+rVV10 without spin, then relaxed each glass's atoms and volume at 0 K. Springs kept the hot anions from pairing. So fast a quench leaves more disorder than a real glass has, and the composition may really crystallise or unmix.", "cell": "Number 4 of 6. One cell's values scatter about the glass's.", "atoms_in_the_cell": {"Nb": 18, "O": 67, "Ti": 11}, "structure": {"method": "A learned potential's quench, last relaxed in r²SCAN+rVV10 by our DFT code.", "cubic_cell_side_angstrom": 10.558, "positions_angstrom": {"Nb": [[10.48, 2.67, 7.73], [10.19, 1.14, 0.41], [9.44, 9.67, 3.35], [5.92, 5.69, 1.3], [3.64, 0.48, 2.01], [0.91, 2.3, 3.04], [6.81, 7.26, 4.66], [3.14, 7.38, 2.89], [9.79, 5.06, 4.89], [9.68, 4.83, 1.87], [8.46, 7.26, 7.56], [1.2, 8.76, 6.25], [1.88, 5.12, 9.9], [2.76, 5.75, 5.7], [4.1, 9.52, 5.05], [7.95, 8.73, 0.31], [2.58, 1.94, 5.45], [6.61, 1.03, 0.76]], "O": [[6.35, 2.15, 9.67], [0.35, 4.12, 3.37], [7.46, 8.29, 8.85], [6.91, 7.87, 6.48], [0.73, 1.61, 9.57], [8.46, 3.95, 3.68], [7.11, 2.62, 6.97], [9.37, 1.17, 7.59], [4.53, 9.03, 6.77], [6.32, 9.82, 10.32], [3.09, 3.89, 10.53], [4.98, 7.41, 8.85], [1.62, 9.37, 8.21], [0.86, 4.22, 8.7], [8.48, 6.18, 5.66], [10.43, 0.5, 2.32], [4.31, 6.64, 1.51], [4.25, 1.72, 6.27], [6.98, 5.57, 7.86], [2.07, 7.23, 7.11], [9.95, 8.23, 7.0], [0.75, 5.97, 5.4], [3.03, 10.04, 0.6], [5.95, 4.56, 5.25], [3.37, 1.51, 9.04], [8.11, 4.88, 0.75], [2.53, 2.95, 3.84], [5.06, 7.77, 4.31], [5.6, 0.15, 2.3], [2.11, 1.63, 1.69], [2.56, 7.98, 4.88], [2.73, 3.97, 6.09], [3.16, 5.69, 3.88], [4.84, 3.72, 8.03], [6.64, 0.07, 7.79], [5.89, 5.04, 10.06], [9.57, 6.16, 3.1], [6.08, 2.29, 4.46], [7.9, 8.44, 3.84], [0.67, 9.99, 0.1], [7.06, 7.33, 0.97], [5.54, 4.07, 2.11], [1.84, 7.29, 10.0], [3.23, 5.78, 8.75], [8.52, 0.86, 10.15], [6.75, 5.92, 3.19], [8.46, 0.44, 4.23], [0.72, 1.42, 4.62], [3.89, 9.51, 9.07], [5.83, 10.22, 4.84], [9.58, 8.06, 9.95], [2.3, 10.27, 5.91], [0.44, 5.48, 0.7], [4.68, 1.72, 0.8], [8.79, 3.26, 8.95], [4.43, 6.14, 6.52], [10.18, 2.82, 1.36], [9.63, 8.48, 1.76], [1.58, 7.55, 2.05], [7.28, 2.06, 2.13], [3.65, 9.2, 2.9], [9.95, 3.69, 6.22], [1.46, 1.94, 7.07], [9.18, 5.91, 8.73], [0.1, 9.1, 4.61], [7.93, 10.16, 1.65], [3.48, 0.69, 4.02]], "Ti": [[4.41, 2.75, 9.68], [0.44, 8.2, 0.49], [2.32, 0.02, 9.47], [6.65, 3.93, 3.64], [5.68, 9.2, 8.4], [7.92, 4.76, 9.35], [6.73, 0.77, 3.72], [5.15, 5.66, 8.14], [5.55, 3.08, 6.28], [7.66, 1.48, 8.26], [3.04, 7.8, 8.64]]}}, "density": {"method": "The volume that VASP's r²SCAN+rVV10 gave after the learned potential's quench.", "known_error": "It was 4% from the measured density (root mean square) in 45 oxide glasses and dense films.", "g_per_cm3": 4.61}, "thermal_conductivity": {"method": "Calculated by the harmonic theory of Allen and Feldman, in r²SCAN+rVV10 without spin, by our plane-wave PAW DFT code. That relaxed the cell's atoms again at its volume, to 0.003 eV/Å, and found its force constants by perturbation theory, at 500 eV and Γ. They were interpolated to 4×4×4 wavevectors, with the long-ranged forces of the Born charges. A mode's diffusivity sums its couplings to the others by the heat flux, and we gave that sum's delta function a Gaussian's standard deviation of 1.2 meV, which is four spacings of the lower half of the modes. The modes have Bose–Einstein statistics, and the structure is frozen at every temperature. Anharmonicity, the long free paths of sound waves, any electrons' heat and a film's interfaces are left out.", "known_error": "It usually reads low, and it failed its check on films. For about 55 bulk oxide glasses at room temperature, it gave a median 0.8 of the measured value, and 0.65 to 1.1 for eight in ten. About a quarter of those were measured as diffusivities, which we multiplied by our own heat capacities. For 19 oxide and nitride films the median was 0.8 too, but that range was 0.5 to 1.6, and it predicted the changes between one laboratory's films no better than assuming none. In–Zn and In–Ga–Zn oxides read 0.45 to 0.75, and no oxide of Hf or Zr could be checked. Other temperatures are nearly unchecked, and the cold values can be much lower still, as Si₃N₄'s was at 100 K.", "at_300_k_w_per_m_k": 1.05, "along_x_y_and_z_at_300_k_w_per_m_k": [1.08, 0.96, 1.09], "by_temperature_w_per_m_k": {"100 K": 0.514, "150 K": 0.724, "200 K": 0.87, "250 K": 0.972, "300 K": 1.05, "400 K": 1.14, "500 K": 1.19, "600 K": 1.23}}, "dielectric_response": {"method": "Perturbation theory in r²SCAN+rVV10 by our DFT code, on a shifted 2×2×2 mesh, with the ions' part from the harmonic modes at Γ. One soft mode can dominate that part in a cell.", "known_error": "These weren't themselves checked against measurements. In 356 oxide cells both constants were a median 2% above those of a method in VASP, whose static constant erred by about 25% against measured oxides. That one was 1.6 to 1.8 times too high for five of nine films with much La or Zr, and only 0.4 to 0.6 of the four highest measured constants, those of Nb₂O₅, SrTa₂O₆, LaLuO₃ and a bismuth borate.", "electronic_dielectric_constant": 5.39, "static_dielectric_constant": 33.8, "mean_born_charges_e": {"Nb": 6.43, "O": -2.64, "Ti": 5.54}}, "run_times": ["r²SCAN+rVV10 relaxation, perturbation theory with a field and Allen–Feldman sums in our DFT code (96 atoms): 482 s on 16 vCPUs (AMD EPYC)."]}